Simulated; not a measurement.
{"formula": "MgPtF6", "space_group": "R-3", "property": "phonon spectrum", "method": {"name": "harmonic phonons by finite displacements in r²SCAN", "program": "The DFT code for the forces and phonopy 4.13 for the interpolation, with our own scripts for the force constants and sums", "known_error": "In our tests of r²SCAN on insulators without moments, the highest optical frequency at Γ, without any longitudinal shift, was typically 1.3% from the measured one (91 crystals) and the entropy at 298 K 1.2% (62), with nine in ten within about 6 and 4%, but one soft polar mode was 30% too low."}, "notes": ["The force constants are from frozen waves at 8 distinct wavevectors, on a superlattice that is at least 14 Å across.", "The LO–TO splitting is from Born charges and ε∞ found by perturbation theory with r²SCAN.", "The optical frequencies at Γ are without the shift of the longitudinal modes.", "The sums over the modes are given whether or not the crystal survives to each temperature, and leave out anharmonicity and thermal expansion.", "An instability between the calculated wavevectors could be missed, as could a weak one to a uniform strain.", "The Debye temperature is that of a Debye spectrum with the same mean frequency, and can lie far from the usual one, which rests on the sound waves.", "The dispersion's lines are in the reciprocal axes of the conventional cell, and run from Γ up to the wave that doubles the primitive cell. A point with * is interpolated, which is least sure for the lowest branches, and can make a real mode imaginary. At ζ = 0 the longitudinal modes have their shift for that direction.", "Wavevectors q are in the reciprocal axes of the conventional cell.", "The values leave out spin–orbit coupling.", "The remaining notes are on the crystal's structure and ground state.", "In our tests on compounds of Rh, Ir, Pd, Pt or Au with oxygen or a halogen, the gap in r²SCAN was typically 30 to 50% narrower than HSE06's, which may itself be too wide.", "With spin–orbit coupling a gap in r²SCAN is usually too narrow, so it needn't be nearer the real one than the gap without."], "values": {"has_imaginary_modes": false, "highest_frequency_cm-1": 669, "optical_frequencies_at_gamma_cm-1": [143, 143, 222, 223, 223, 242, 252, 259, 259, 261, 262, 262, 382, 382, 384, 580, 581, 581, 600, 600, 636], "highest_longitudinal_frequency_at_gamma_cm-1": 669, "frequencies_at_zone_boundary_cm-1": {"q = (0, 1/2, 1)": [68, 70, 99, 127, 134, 173, 216, 220, 233, 238, 246, 252, 270, 271, 280, 385, 391, 406, 582, 588, 600, 600, 622, 631], "q = (1/2, 0, 1/2)": [91, 98, 115, 116, 121, 137, 186, 205, 227, 236, 252, 275, 298, 312, 331, 351, 357, 401, 567, 571, 614, 617, 644, 648], "q = (0, 0, 3/2)": [92, 92, 114, 114, 120, 171, 201, 201, 211, 242, 242, 263, 314, 314, 318, 354, 354, 403, 566, 566, 617, 617, 649, 657]}, "dispersion_cm-1": {"(ζ, 0, 0)": {"ζ = 0": [0, 0, 0, 143, 143, 222, 223, 226, 242, 252, 259, 261, 262, 262, 270, 382, 384, 414, 580, 581, 600, 600, 636, 663], "ζ = 3/8*": [67, 72, 98, 130, 133, 154, 201, 211, 226, 238, 255, 270, 281, 295, 321, 361, 371, 402, 573, 578, 607, 609, 639, 647], "ζ = 3/4": [58, 90, 109, 125, 125, 170, 198, 201, 228, 241, 246, 265, 278, 311, 316, 358, 383, 392, 568, 587, 599, 617, 639, 649], "ζ = 9/8*": [65, 72, 104, 125, 129, 182, 200, 211, 220, 239, 246, 267, 289, 298, 316, 361, 375, 401, 572, 577, 608, 611, 642, 655], "ζ = 3/2": [68, 70, 99, 127, 134, 173, 216, 220, 233, 238, 246, 252, 270, 271, 280, 385, 391, 406, 582, 588, 600, 600, 622, 631]}, "(ζ, ζ, 0)": {"ζ = 0": [0, 0, 0, 143, 143, 222, 223, 226, 242, 252, 259, 261, 262, 262, 270, 382, 384, 414, 580, 581, 600, 600, 636, 663], "ζ = 1/6*": [42, 70, 74, 132, 138, 172, 209, 215, 229, 246, 254, 260, 266, 297, 317, 363, 377, 402, 574, 583, 601, 608, 638, 652], "ζ = 1/4": [59, 95, 104, 127, 133, 143, 197, 206, 230, 245, 257, 263, 270, 304, 325, 355, 379, 398, 568, 587, 600, 615, 637, 647], "ζ = 1/3*": [75, 93, 99, 128, 132, 146, 192, 209, 229, 244, 258, 264, 270, 295, 308, 366, 388, 398, 570, 591, 598, 613, 632, 640], "ζ = 1/2": [68, 70, 99, 127, 134, 173, 216, 220, 233, 238, 246, 252, 270, 271, 280, 385, 391, 406, 582, 588, 600, 600, 622, 631]}, "(0, 0, ζ)": {"ζ = 0": [0, 0, 0, 143, 143, 222, 223, 223, 242, 259, 259, 259, 262, 262, 277, 382, 382, 415, 581, 581, 600, 600, 636, 669], "ζ = 3/8*": [26, 26, 40, 140, 140, 213, 222, 222, 236, 246, 246, 262, 277, 277, 285, 379, 379, 414, 580, 580, 601, 601, 637, 667], "ζ = 3/4*": [53, 53, 76, 132, 132, 198, 216, 216, 225, 240, 240, 264, 293, 293, 301, 372, 372, 410, 576, 576, 605, 605, 642, 663], "ζ = 9/8*": [78, 78, 106, 122, 122, 181, 206, 206, 215, 241, 241, 264, 307, 307, 313, 361, 361, 405, 570, 570, 613, 613, 647, 659], "ζ = 3/2": [92, 92, 114, 114, 120, 171, 201, 201, 211, 242, 242, 263, 314, 314, 318, 354, 354, 403, 566, 566, 617, 617, 649, 657]}}, "density_of_states": {"bin_width_cm-1": 40, "percent_of_modes": [1, 5, 7, 10, 6, 11, 15, 8, 1, 10, 2, 0, 0, 0, 10, 12, 3]}, "mean_frequency_cm-1": 322, "mean_frequency_by_element_cm-1": {"Mg": 329, "Pt": 200, "F": 342}, "debye_temperature_of_the_mean_frequency_K": 618, "widest_gap_cm-1": 151, "branch_groups": [{"branches": 15, "range_cm-1": [0, 331], "kinetic_energy_percent": {"F": 77, "Pt": 16}}, {"branches": 3, "range_cm-1": [351, 415], "kinetic_energy_percent": {"Mg": 61, "F": 36}}, {"branches": 6, "range_cm-1": [566, 669], "kinetic_energy_percent": {"F": 91}}], "zero_point_energy_meV_per_atom": 59.9, "vibrational_free_energy_meV_per_atom": {"50 K": 60, "100 K": 58, "200 K": 47, "298 K": 29, "600 K": -66, "1000 K": -247}, "vibrational_entropy_J_per_K_mol_atoms": {"50 K": 1.7, "100 K": 5.8, "200 K": 14.5, "298 K": 21.8, "600 K": 37.1, "1000 K": 49.4}, "isochoric_heat_capacity_J_per_K_mol_atoms": {"50 K": 3.4, "100 K": 9.0, "200 K": 16.3, "298 K": 19.9, "600 K": 23.4, "1000 K": 24.4}, "isochoric_specific_heat_at_298_K_J_per_g_K": 0.477, "mean_on_site_force_constant_N_per_m": {"Mg": 172, "Pt": 864, "F": 171}, "rms_displacement_along_one_axis_at_298_K_Å": {"Mg": 0.09, "Pt": 0.077, "F": 0.111}, "rms_displacement_along_one_axis_at_0_K_Å": {"Mg": 0.051, "Pt": 0.029, "F": 0.062}, "rms_displacement_by_axis_at_298_K_Å": {"Mg": {"c": 0.087, "perpendicular to c": 0.092}, "Pt": {"c": 0.074, "perpendicular to c": 0.079}, "F": {"c": 0.114, "perpendicular to c": 0.109}}}, "structure": {"cell": {"a": 4.985, "c": 13.666}, "sites": [["Mg", "3a", 0, 0, 0], ["Pt", "3b", 0, 0, 0.5], ["F", "18f", 0.0056, 0.3627, 0.2494]], "relaxed_in": "r²SCAN", "starting_structure": "a calculated one, made by putting other elements into a structure from the Materials Project or the Crystallography Open Database and relaxing it with the learned potential PET-OMat"}, "ground_state": {"method": "r²SCAN", "program": "dft", "energy_above_hull_meV_per_atom": 0, "magnetic_order": "none"}, "notes_on_the_results": {"notes": ["The zone's boundary is listed only where a wave doubles the cell. The softest mode there has 66% of its kinetic energy on Pt and 28% on F."]}, "run_times": {"this_property": ["r²SCAN single point, 11 runs (8 atoms, 256 k-points): 7 to 20 s each on 4 vCPUs (AMD EPYC), summing to 3.1 min.", "r²SCAN single point, 80 runs: from 6 s (16 atoms, 128 k-points) to 28 s (32 atoms, 64 k-points) on 16 vCPUs (AMD EPYC), summing to 22 min.", "r²SCAN DFPT permittivity and Born charges with their ground state (8 atoms, 98 k-points, further k-points of its own for the field's response): 12 s on 16 vCPUs (AMD EPYC).", "phonopy, phonon spectrum and thermal properties from given force constants (8 atoms): 5 s on 4 vCPUs (Intel Xeon).", "phonopy, phonon density of states from given force constants (8 atoms): 4 s on 4 vCPUs (Intel Xeon).", "phonopy, phonon dispersion from given force constants (8 atoms): 2 s on 4 vCPUs (Intel Xeon).", "Together these used 6.1 vCPU-hours."]}}